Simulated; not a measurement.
{"formula": "Na2CuIrF7", "space_group": "Imma", "property": "Bader charges", "method": {"name": "r²SCAN, with Bader's analysis of the density", "program": "our DFT code", "known_error": "In our tests on over 100 crystals, our DFT code's and VASP's mean charges of an element differed by 0.01 e in the median, and by about 0.3 e at most, in perchlorates, where our DFT code's match a calculation with all the electrons."}, "notes": ["A Bader charge is not an oxidation state: in a salt it's usually smaller, and in an alloy it also counts how the atoms share the space.", "Our own script averages the atoms' charges, and gives any maximum of the density on a bond between two like atoms of a non-metal or metalloid to those atoms.", "The values leave out spin–orbit coupling.", "The remaining notes are on the crystal's structure and ground state.", "The ground state's two gaps alone don't show whether spin–orbit coupling has inverted the bands.", "With spin–orbit coupling a gap in r²SCAN is usually too narrow, unless the bands are inverted, so it needn't be nearer the real one than the gap without.", "r²SCAN can choose the wrong magnetic order, or give one to a crystal that really has none."], "caution": "The crystal's structure or ground state is in some doubt; see the notes after the results.", "structure": {"cell": {"a": 7.155, "b": 10.46, "c": 7.434}, "sites": [["Na", "4a", 0, 0, 0], ["Na", "4c", 0.25, 0.25, 0.25], ["Cu", "4d", 0.25, 0.25, 0.75], ["Ir", "4b", 0, 0, 0.5], ["F", "4e", 0, 0.25, 0.8236], ["F", "8h", 0, 0.0974, 0.2653], ["F", "16j", 0.2163, 0.1177, 0.5455]], "relaxed_in": "r²SCAN", "starting_structure": "a calculated one from the Open Quantum Materials Database"}, "values": {"mean_charges_e": {"Na": 0.92, "Cu": 1.42, "Ir": 1.73, "F": -0.71}, "mean_basin_volumes_Å3": {"Na": 8.6, "Cu": 8.7, "Ir": 14.8, "F": 14.0}}, "ground_state": {"method": "r²SCAN", "program": "our DFT code", "energy_above_hull_meV_per_atom": 29, "magnetic_order": "antiferromagnetic"}, "notes_on_the_results": {"notes": ["The remaining notes are on the crystal's structure and ground state.", "Without a U, the gap in r²SCAN of a compound with moments on an open d shell can be several times too narrow."]}, "run_times": {"this_property": ["Our DFT code, r²SCAN single point with Bader charges (22 atoms, 144 k-points, spin-polarised): 69 s on 16 vCPUs (Intel Xeon)."]}}